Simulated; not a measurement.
{"formula": "MgB12C2", "space_group": "C2/c", "property": "band gap under pressure", "method": {"name": "r²SCAN, from cells of slightly less and more volume with the shape and atoms relaxed, at 0 K", "program": "dft", "known_error": "In our tests of r²SCAN on nine mostly stiff crystals without moments, the gap's dE/d ln V was on average 1.0 eV from the measured one and its dE/dP 7 meV per GPa, though a soft crystal's error per GPa can be many times that."}, "notes": ["The remaining notes are on the crystal's structure and ground state.", "The gap in r²SCAN is typically 20 to 30% too narrow, by our tests."], "caution": "Some of these results are doubtful; see the notes after them.", "structure": {"cell": {"a": 7.243, "b": 8.759, "c": 7.239, "beta": 105.33}, "sites": [["Mg", "4e", 0, 0.1672, 0.25], ["B", "8f", 0.0752, 0.2529, 0.9786], ["B", "8f", 0.103, 0.083, 0.8523], ["B", "8f", 0.1026, 0.4239, 0.8534], ["B", "8f", 0.1303, 0.3611, 0.6201], ["B", "8f", 0.1312, 0.1442, 0.6184], ["B", "8f", 0.2283, 0.2504, 0.8254], ["C", "8f", 0.2471, 0.0406, 0.4977]], "relaxed_in": "r²SCAN", "starting_structure": "a calculated one from the Open Quantum Materials Database"}, "values": {"gap_slope_with_pressure_meV_per_GPa": 1.1, "gap_slope_with_log_volume_eV": -0.27, "least_direct_gap_slope_with_log_volume_eV": -0.4, "hydrostatic_bulk_modulus_GPa": 236}, "ground_state": {"method": "r²SCAN", "program": "dft", "energy_above_hull_meV_per_atom": 0, "band_gap_eV": 2.67, "magnetic_order": "none"}, "notes_on_the_results": {"notes": ["With 2% less and more volume (steps of 0.02 in ln V), and the shape and atoms relaxed, the pressure changes by +4.88 and −4.55 GPa, which is a bulk modulus of 236 GPa. Each 1% of volume changes a by 0.30%, b by 0.39% and c by 0.31%, and the angles too.", "The r²SCAN gap changes by +5 meV when squeezed and by −6 meV when stretched, so dE/d ln V is −0.27 eV and dE/dP is 1.1 meV per GPa.", "The least direct gap changes by +8 meV when squeezed and by −8 meV when stretched, so its dE/d ln V is −0.40 eV and its dE/dP is 1.7 meV per GPa.", "A slope of under 1 eV in the volume is within the method's error, so even its sign is unsure."]}, "run_times": {"this_property": ["r²SCAN relaxation in a fixed cell, 7 runs (30 atoms, 180 k-points): from 12 s (1 step) to 26 s (4 steps) on 16 vCPUs, summing to 1.9 min.", "r²SCAN single point with band energies, 3 runs (30 atoms, 45 k-points, bands at 60 k-points): 7 to 9 s each on 16 vCPUs (AMD EPYC), summing to 23 s.", "Together these used 36 vCPU-minutes."]}}